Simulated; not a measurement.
{"formula": "La8Te", "space_group": "P-62m", "property": "electric field gradients and quadrupole couplings", "method": {"name": "r²SCAN", "program": "dft", "known_error": "In our tests on 74 crystals, none a known magnet or with a U, 83 quadrupole couplings lay typically 10% from the measured ones, but small ones can be far off, and in four salts with nearly degenerate d orbitals Fe's Mössbauer splittings were mostly 1.6 to 3 times too large."}, "notes": ["The gradients are for atoms at rest. Vzz is the tensor's principal value of largest size. A coupling is the size of eQVzz/h, for the isotope's tabulated quadrupole moment Q (Stone, IAEA, INDC(NDS)-0833, 2021). A site's number counts its element's sites in the structure's order.", "Spin–orbit coupling is left out, which can move the gradients at and beside Te. In our tests it moved some heavy elements' by next to nothing, and Bi's in Bi₂Se₃ by over half.", "The gradients are those of the magnetic state, whose order, uneven filling of the orbitals or slight distortion can give a site a gradient or an asymmetry that the structure's symmetry forbids. Where it makes a site's atoms differ, the largest is given. An NQR line leaves out the hyperfine field of that order, which would split it."], "caution": "Some of these results are doubtful; see the notes after them.", "structure": {"cell": {"a": 9.75, "c": 4.037}, "sites": [["La", "2c", "1/3", "2/3", 0], ["La", "3f", 0.2663, 0, 0], ["La", "3g", 0.6241, 0, 0.5], ["Te", "1b", 0, 0, 0.5]], "relaxed_in": "r²SCAN", "starting_structure": "a guess, made by putting other elements into another crystal's structure, and relaxing or resizing it with learned potentials"}, "values": {"sites": {"La1": {"Vzz_1e21_V_per_m2": -8.51, "asymmetry": 0.0, "Vzz_axis": "along c", "isotope": "139La", "quadrupole_coupling_size_MHz": 42.4, "highest_NQR_line_MHz": 9.08}, "La2": {"Vzz_1e21_V_per_m2": 11.0, "asymmetry": 0.06, "Vzz_axis": "at right angles to c", "isotope": "139La", "quadrupole_coupling_size_MHz": 54.7, "highest_NQR_line_MHz": 11.7}, "La3": {"Vzz_1e21_V_per_m2": 6.52, "asymmetry": 0.4, "Vzz_axis": "at right angles to c", "isotope": "139La", "quadrupole_coupling_size_MHz": 32.5, "highest_NQR_line_MHz": 6.84}, "Te": {"Vzz_1e21_V_per_m2": -11.0, "asymmetry": 0.0}}}, "ground_state": {"method": "r²SCAN", "program": "dft", "energy_above_hull_meV_per_atom": 43, "magnetic_order": "ferromagnetic", "kind_of_order_is_decided_in_this_method": false}, "notes_on_the_results": {"notes": ["At Te, a coarser mesh of k-points may change the gradient by up to a quarter, or by 0.04 × 10²¹ V/m² where it is small.", "The remaining notes are on the crystal's structure and ground state.", "The magnetic order is undecided, since the lowest states are too close to rank with confidence. DFT often gives a metal weak moments that the real one lacks, so this one's may not be real."]}, "run_times": {"this_property": ["r²SCAN single point with electric field gradients, 2 runs (9 atoms, spin-polarised): 1.9 min (784 k-points) and 2.6 min (1,620 k-points) on 16 vCPUs (AMD EPYC)."]}}